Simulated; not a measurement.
{"formula": "Fe2VAl", "space_group": "Fm-3m", "property": "Bader charges", "method": {"name": "r²SCAN, with Bader's analysis of the density", "program": "our DFT code", "known_error": "In our tests on over 100 crystals, our DFT code's and VASP's mean charges of an element differed by 0.01 e in the median, and by about 0.3 e at most, in perchlorates, where our DFT code's match a calculation with all the electrons."}, "notes": ["A Bader charge is not an oxidation state: in a salt it's usually smaller, and in an alloy it also counts how the atoms share the space.", "Our own script averages the atoms' charges, and gives any maximum of the density on a bond between two like atoms of a non-metal or metalloid to those atoms.", "The remaining notes are on the crystal's structure and ground state.", "In an intermetallic compound, boride, carbide or silicide of a transition metal, the gap in r²SCAN can be too wide as well as too narrow."], "values": {"mean_charges_e": {"Fe": -1.51, "V": 1.01, "Al": 2.0}, "mean_basin_volumes_Å3": {"Fe": 15.6, "V": 9.2, "Al": 4.8}}, "structure": {"cell": {"a": 5.657}, "sites": [["Fe", "8c", 0.25, 0.25, 0.25], ["V", "4a", 0, 0, 0], ["Al", "4b", 0.5, 0.5, 0.5]], "relaxed_in": "r²SCAN", "starting_structure": "a calculated one from the Materials Project"}, "ground_state": {"method": "r²SCAN", "program": "our DFT code", "energy_above_hull_meV_per_atom": 0, "magnetic_order": "none"}, "run_times": {"this_property": ["Our DFT code, r²SCAN single point with Bader charges (4 atoms, 9×9×9 k-mesh): 4 s on 4 vCPUs (AMD EPYC)."]}}